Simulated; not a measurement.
{"formula": "Ba2ZnBiAs", "space_group": "P2_1/m", "property": "refractive index and optical absorption", "method": {"name": "r²SCAN+rVV10 by independent particles, moved to HSE06's gap, without excitons, local fields, phonons or spin–orbit coupling", "program": "dft", "known_error": "In our tests on 54 crystals with direct gaps over 1.2 eV, it missed the refractive index measured below the gap by 3% on average, while Abbe numbers were about a quarter too high, and absorption near the edge was often only half the measured."}, "notes": ["If p, d or f levels of Bi form a band edge, spin–orbit coupling mixes them, which can brighten a weak or forbidden transition, though not one that parity forbids, and can shrink the spread between polarisations.", "The onsets share the error of HSE06's gap. In our tests on 56 compounds of Tl, Pb or Bi, HSE06 without spin–orbit coupling missed the measured gap by 0.5 eV on average, and was usually too wide.", "The remaining notes are on the crystal's structure and ground state.", "Without spin–orbit coupling, the gap in r²SCAN+rVV10 of a compound of Pb, Bi or Po can be far wider than the real one, as it is in PbTe and Bi₂Te₃.", "With spin–orbit coupling a gap in r²SCAN+rVV10 is usually too narrow, so it needn't be nearer the real one than the gap without."], "caution": "Some of these results are doubtful; see the notes after them.", "structure": {"cell": {"a": 7.86, "b": 4.691, "c": 10.046, "beta": 106.4}, "sites": [["Ba", "2e", 0.1993, 0.25, 0.3982], ["Ba", "2e", 0.2369, 0.25, 0.9682], ["Zn", "2e", 0.5179, 0.25, 0.7378], ["Bi", "2e", 0.6798, 0.25, 0.3036], ["As", "2e", 0.8286, 0.25, 0.8261]], "relaxed_in": "r²SCAN+rVV10", "starting_structure": "a calculated one from the Alexandria database"}, "values": {"refractive_index_at_long_wavelengths": 3.29, "electronic_permittivity": 10.8, "refractive_index_at_589_nm": 3.51, "refractive_index_at_589_nm_by_polarisation": {"along b": 3.64, "at 30° from a": 3.35, "at 13° from c": 3.72}, "birefringence_at_long_wavelengths": 0.817, "birefringence_at_589_nm": 0.368, "abbe_number": null, "onset_of_direct_absorption_at_1_per_μm_eV": 1.02, "onset_above_band_gap_eV": 0.29, "onset_of_direct_absorption_at_10_per_μm_eV": 1.61, "direct_absorption_at_589_nm_per_μm": 32, "efficiency_of_an_ideal_solar_cell_0.5_μm_thick_by_direct_absorption_percent": 19.3}, "ground_state": {"method": "r²SCAN+rVV10", "program": "dft", "energy_above_hull_meV_per_atom": 26, "magnetic_order": "none"}, "notes_on_the_results": {"notes": ["Every transition is moved up by 0.25 eV, which makes the least direct gap 0.73 eV, as in HSE06. That is also its band gap.", "The transition across r²SCAN+rVV10's least direct gap, at Γ, is forbidden or nearly so: its Kane energy 2|p|²/m is under 0.01 eV. The first transition at that point whose mean Kane energy is 1 eV or more lies 0.22 eV higher.", "Some polarisation reaches 1 per μm at 0.96 eV, and at 1.53 eV all of them do, a spread of 0.56 eV. The first polarisation lies along b and the last at 5° from c, 90° apart.", "Up to 8 eV, the mean ε₂, smoothed, has a peak of 11 at 2.3 eV.", "Light of 589 nm lies above the direct gap, so the index there is the real part of a complex one, which we haven't tested and which can change fast with the wavelength. The mean index doesn't rise from 656 nm to 486, where it is 3.90 and 3.12, so it has no Abbe number.", "Sunlight (AM1.5G) offers 58.9 mA/cm² above the band gap of 0.73 eV, of which a film 500 nm thick on a mirror, with no reflection at its front, absorbs 46.9. With only the radiative loss of a perfect absorber with that gap, a film's efficiency would be 19.3%.", "Spin–orbit coupling, which is left out, narrows the least direct gap by 0.19 eV, and may move the onsets by as much."]}, "run_times": {"this_property": ["HSE06 single point with band energies (10 atoms, 50 k-points, bands at 7 k-points): 46 s on 16 vCPUs (AMD EPYC).", "r²SCAN+rVV10 single point with independent-particle optics, 2 runs (10 atoms, 96 k-points): 61 s (1 k-point for the optics, 34 empty bands) and 39 min (81 empty bands) on 4 vCPUs (AMD EPYC).", "Together these used 2.9 vCPU-hours."]}}